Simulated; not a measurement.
{"formula": "C26H18Br2N2Ni", "space_group": "P-1", "property": "band gap", "method": {"name": "HSE06, without phonons or spin–orbit coupling, but for the values that name the coupling", "program": "dft", "known_error": ""}, "notes": ["Coordinates of k are in the reciprocal axes of the conventional cell."], "structure": {"cell": {"a": 8.416, "b": 8.728, "c": 9.369, "alpha": 66.41, "beta": 71.68, "gamma": 59.61}, "sites": [["N", "2i", 0.1699, 0.143, 0.6768], ["H", "2i", 0.0572, 0.8865, 0.6438], ["H", "2i", 0.0991, 0.7105, 0.9222], ["H", "2i", 0.1588, 0.7194, 0.4472], ["H", "2i", 0.2472, 0.3663, 1.0034], ["H", "2i", 0.266, 0.0034, 0.4499], ["H", "2i", 0.3472, 0.1998, 0.8109], ["H", "2i", 0.4326, 0.5173, 0.3194], ["H", "2i", 0.425, 0.1073, 0.1834], ["H", "2i", 0.4909, 0.6364, 0.8798], ["Ni", "1a", 0, 0, 0], ["C", "2i", 0.1017, 0.0878, 0.8027], ["C", "2i", 0.123, 0.7357, 0.6792], ["C", "2i", 0.146, 0.6371, 0.8358], ["C", "2i", 0.1786, 0.6422, 0.5692], ["C", "2i", 0.2281, 0.4442, 0.8817], ["C", "2i", 0.2558, 0.4478, 0.6153], ["C", "2i", 0.2597, 0.2042, 0.5313], ["C", "2i", 0.2827, 0.3502, 0.7726], ["C", "2i", 0.3042, 0.3514, 0.4989], ["C", "2i", 0.3017, 0.117, 0.419], ["C", "2i", 0.3937, 0.4064, 0.3478], ["C", "2i", 0.3907, 0.1752, 0.2709], ["C", "2i", 0.4368, 0.32, 0.2356], ["Br", "2i", 0.2657, 0.9093, 0.0955]], "relaxed_in": "r²SCAN+rVV10", "starting_structure": "a measured one from the Crystallography Open Database"}, "values": {"band_gap_eV": 3.52, "gap_type": "indirect, but nearly direct", "valence_top_at": "zone-boundary point k = (0.5, 0.5, 0.5)", "conduction_bottom_at": "zone-boundary point k = (0, 0, 0.5)", "least_direct_gap_eV": 3.53, "least_direct_gap_at": "zone-boundary point k = (0, 0, 0.5)", "band_gap_with_spin_orbit_eV": 3.49}, "ground_state": {"method": "r²SCAN+rVV10", "program": "dft", "energy_above_hull_meV_per_atom": 247, "band_gap_eV": 2.11, "magnetic_order": "none"}, "notes_on_the_results": {"notes": ["The gap with spin–orbit coupling is HSE06's, less the 0.03 eV that the coupling takes from the gap in r²SCAN on this structure."]}, "run_times": {"this_property": ["HSE06 single point with band energies (49 atoms, 3×3×3 k-mesh, bands at 8 k-points): 28 s on 32 vCPUs (AMD EPYC).", "r²SCAN single point, 2 runs (49 atoms): 7 s (3×3×3 k-mesh) and 18 s (80 k-points) on 16 vCPUs (AMD EPYC).", "r²SCAN single point with band energies, 2 runs (49 atoms, 3×3×3 k-mesh): 10 s (bands at 22 k-points) and 23 s (bands at 97 k-points) on 16 vCPUs (AMD EPYC).", "r²SCAN+SOC single point with band energies (49 atoms, 3×3×3 k-mesh, with a search for the band edges over many further k-points): 24 s on 16 vCPUs (AMD EPYC).", "Together these used 37 vCPU-minutes.", "Of these, the runs added for a study of the band edges with spin–orbit coupling (methods run: r²SCAN, r²SCAN+SOC) used 22 vCPU-minutes.", "A calculation may also rest on runs that weren't added for it."]}}